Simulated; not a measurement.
{"series": "Binding of L, with a charge of 0, to give Hg(II) with 2 × L, at a net charge of +2", "what_changes": "the ligand L", "about": "These values are gathered from the members' own records, and the series may have further members that aren't given here. A pair of members is compared in the methods that have both. The methods disagree on it if two put it in opposite orders, each by more than any stated margin, and it's otherwise too close to tell if one is within that margin. Signs are counted likewise. A percentage is null where the mean size is within the margin. Agreement between methods doesn't show that they're right.", "quantities": [{"quantity": "log₁₀ K of binding, with 12 outer waters", "methods_and_checks": ["Single points in def2-TZVPD and SMD water, with any CCSD(T) in a local approximation (DLPNO) and near its basis limit, on B3LYP-D4's structures and vibrations of the lowest forms that a learned potential proposed, at 25 °C. Any CCSD(T) has ωB97M-V's outer waters. All methods share their arrangements, which scatter by about 6 kJ/mol a solute, so small differences between members may be chance. Against 553 binding constants that were measured, or follow from measured constants, ωB97M-V's values with 12 outer waters were 2.5 powers of ten off on average (50% of their mean size), with a mean error of +1.8. The other methods' average misses were: PBE0-D3(BJ) 3.3, r²SCAN-D4 2.9, CCSD(T) 2.5 (on 131). Between like-charged cases that differ only in the ion or the ligand, the 2741 changes were off by 67% of their measured mean size, and 92% of the 1754 of a power of ten or more had the right sign. Within one oxidation state, the 2708 changes were off by 67% of their measured mean size, and 92% of the 1736 of a power of ten or more had the right sign. The check of ωB97M-V, whose marks were 2 powers of ten, 50% and 85%, was missed."], "members": [{"member": "1,2,4-triazole, as C₂H₃N₃", "note": "[Hg(C₂H₃N₃)(H₂O)₅]²⁺ + C₂H₃N₃ ⇌ [Hg(C₂H₃N₃)₂(H₂O)₃]²⁺ + 2 H₂O. Its record lists a doubt.", "ωB97M-V": 6.2, "PBE0-D3(BJ)": 5.6, "r²SCAN-D4": 5.2, "CCSD(T)": 9.1}, {"member": "ammonia, as NH₃", "note": "[Hg(NH₃)(H₂O)₅]²⁺ + NH₃ ⇌ [Hg(NH₃)₂(H₂O)₂]²⁺ + 3 H₂O.", "ωB97M-V": 8.6, "PBE0-D3(BJ)": 9.1, "r²SCAN-D4": 7.7}, {"member": "ethanolamine, as C₂H₇NO", "note": "[Hg(C₂H₇NO)(H₂O)₃]²⁺ + C₂H₇NO ⇌ [Hg(C₂H₇NO)₂]²⁺ + 3 H₂O.", "ωB97M-V": 8.8, "PBE0-D3(BJ)": 10.4, "r²SCAN-D4": 8.7, "CCSD(T)": 12.3}, {"member": "ethylenediamine, as C₂H₈N₂", "note": "[Hg(C₂H₈N₂)(H₂O)₄]²⁺ + C₂H₈N₂ ⇌ [Hg(C₂H₈N₂)₂]²⁺ + 4 H₂O. Its record lists a doubt.", "ωB97M-V": 11.7, "PBE0-D3(BJ)": 15.0, "r²SCAN-D4": 11.1}, {"member": "hydroxylamine, as NH₂OH", "note": "[Hg(NH₂OH)(H₂O)₅]²⁺ + NH₂OH ⇌ [Hg(NH₂OH)₂(H₂O)₂]²⁺ + 3 H₂O.", "ωB97M-V": 3.9, "PBE0-D3(BJ)": 6.9, "r²SCAN-D4": 5.7}, {"member": "imidazole, as C₃H₄N₂", "note": "[Hg(C₃H₄N₂)(H₂O)₅]²⁺ + C₃H₄N₂ ⇌ [Hg(C₃H₄N₂)₂(H₂O)₃]²⁺ + 2 H₂O.", "ωB97M-V": 9.0, "PBE0-D3(BJ)": 10.7, "r²SCAN-D4": 9.0}, {"member": "pyrazole, as C₃H₄N₂", "note": "[Hg(C₃H₄N₂)(H₂O)₅]²⁺ + C₃H₄N₂ ⇌ [Hg(C₃H₄N₂)₂(H₂O)₂]²⁺ + 3 H₂O.", "ωB97M-V": 6.0, "PBE0-D3(BJ)": 7.5, "r²SCAN-D4": 6.0, "CCSD(T)": 9.7}], "agreement": {"margin": 0.5, "all methods": {"on_each_member's_sign": {"agree": 7, "disagree": 0}, "on_each_pair's_order": {"agree": 15, "disagree": 1, "too_close_to_tell": 5}}, "PBE0-D3(BJ) against ωB97M-V": {"on_each_member's_sign": {"agree": 7, "disagree": 0}, "on_each_pair's_order": {"agree": 16, "disagree": 1, "too_close_to_tell": 4}, "mean_difference": 1.57, "mean_absolute_difference_as_percent_of_the_mean_size": 22.5, "mean_absolute_difference_in_changes_between_members_as_percent_of_their_mean_size": 52.8}, "r²SCAN-D4 against ωB97M-V": {"on_each_member's_sign": {"agree": 7, "disagree": 0}, "on_each_pair's_order": {"agree": 15, "disagree": 0, "too_close_to_tell": 6}, "mean_difference": -0.114, "mean_absolute_difference_as_percent_of_the_mean_size": 8.1, "mean_absolute_difference_in_changes_between_members_as_percent_of_their_mean_size": 33.8}, "CCSD(T) against ωB97M-V": {"on_each_member's_sign": {"agree": 3, "disagree": 0}, "on_each_pair's_order": {"agree": 2, "disagree": 0, "too_close_to_tell": 1}, "mean_difference": 3.37, "mean_absolute_difference_as_percent_of_the_mean_size": 48.1, "mean_absolute_difference_in_changes_between_members_as_percent_of_their_mean_size": 28.6}}}, {"quantity": "log₁₀ K of binding, with no outer waters", "methods_and_checks": ["Single points in def2-TZVPD and SMD water, with any CCSD(T) in a local approximation (DLPNO) and near its basis limit, on B3LYP-D4's structures and vibrations of the lowest forms that a learned potential proposed, at 25 °C. Each species' form was chosen by ωB97M-V, allowing for outer waters, and so needn't be its lowest without them, or in another method. Against 553 binding constants that were measured, or follow from measured constants, ωB97M-V's values with no outer waters were 9.3 powers of ten off on average (185% of their mean size), with a mean error of +9.3. The other methods' average misses were: PBE0-D3(BJ) 10.0, r²SCAN-D4 10.1, LC-ωPBE-D3(BJ) 10.4, CCSD(T) 9.1 (on 188). Between like-charged cases that differ only in the ion or the ligand, the 2741 changes were off by 121% of their measured mean size, and 93% of the 1754 of a power of ten or more had the right sign. Within one oxidation state, the 2708 changes were off by 120% of their measured mean size, and 93% of the 1736 of a power of ten or more had the right sign. The check of ωB97M-V, whose marks were 2 powers of ten, 50% and 85%, was missed."], "members": [{"member": "1,2,4-triazole, as C₂H₃N₃", "note": "[Hg(C₂H₃N₃)(H₂O)₅]²⁺ + C₂H₃N₃ ⇌ [Hg(C₂H₃N₃)₂(H₂O)₃]²⁺ + 2 H₂O. Its record lists a doubt.", "ωB97M-V": 5.9, "PBE0-D3(BJ)": 7.7, "r²SCAN-D4": 5.7, "LC-ωPBE-D3(BJ)": 8.6, "CCSD(T)": 8.7}, {"member": "ammonia, as NH₃", "note": "[Hg(NH₃)(H₂O)₅]²⁺ + NH₃ ⇌ [Hg(NH₃)₂(H₂O)₃]²⁺ + 2 H₂O.", "ωB97M-V": 12.1, "PBE0-D3(BJ)": 14.4, "r²SCAN-D4": 12.6, "LC-ωPBE-D3(BJ)": 14.6, "CCSD(T)": 14.6}, {"member": "ethanolamine, as C₂H₇NO", "note": "[Hg(C₂H₇NO)(H₂O)₃]²⁺ + C₂H₇NO ⇌ [Hg(C₂H₇NO)₂]²⁺ + 3 H₂O.", "ωB97M-V": 14.6, "PBE0-D3(BJ)": 16.8, "r²SCAN-D4": 15.5, "LC-ωPBE-D3(BJ)": 17.2, "CCSD(T)": 18.1}, {"member": "ethylenediamine, as C₂H₈N₂", "note": "[Hg(C₂H₈N₂)(H₂O)₃]²⁺ + C₂H₈N₂ ⇌ [Hg(C₂H₈N₂)₂]²⁺ + 3 H₂O. Its record lists a doubt.", "ωB97M-V": 17.2, "PBE0-D3(BJ)": 18.9, "r²SCAN-D4": 17.1, "LC-ωPBE-D3(BJ)": 19.9, "CCSD(T)": 20.1}, {"member": "hydroxylamine, as NH₂OH", "note": "[Hg(NH₂OH)(H₂O)₅]²⁺ + NH₂OH ⇌ [Hg(NH₂OH)₂(H₂O)₃]²⁺ + 2 H₂O.", "ωB97M-V": 7.5, "PBE0-D3(BJ)": 10.3, "r²SCAN-D4": 9.0, "LC-ωPBE-D3(BJ)": 9.7, "CCSD(T)": 10.3}, {"member": "imidazole, as C₃H₄N₂", "note": "[Hg(C₃H₄N₂)(H₂O)₅]²⁺ + C₃H₄N₂ ⇌ [Hg(C₃H₄N₂)₂(H₂O)₂]²⁺ + 3 H₂O.", "ωB97M-V": 11.1, "PBE0-D3(BJ)": 13.4, "r²SCAN-D4": 11.1, "LC-ωPBE-D3(BJ)": 14.4, "CCSD(T)": 14.9}, {"member": "pyrazole, as C₃H₄N₂", "note": "[Hg(C₃H₄N₂)(H₂O)₅]²⁺ + C₃H₄N₂ ⇌ [Hg(C₃H₄N₂)₂(H₂O)₂]²⁺ + 3 H₂O.", "ωB97M-V": 7.7, "PBE0-D3(BJ)": 10.3, "r²SCAN-D4": 7.9, "LC-ωPBE-D3(BJ)": 11.0, "CCSD(T)": 11.4}], "agreement": {"margin": 0.5, "all methods": {"on_each_member's_sign": {"agree": 7, "disagree": 0}, "on_each_pair's_order": {"agree": 19, "disagree": 1, "too_close_to_tell": 1}}, "PBE0-D3(BJ) against ωB97M-V": {"on_each_member's_sign": {"agree": 7, "disagree": 0}, "on_each_pair's_order": {"agree": 20, "disagree": 0, "too_close_to_tell": 1}, "mean_difference": 2.24, "mean_absolute_difference_as_percent_of_the_mean_size": 20.6, "mean_absolute_difference_in_changes_between_members_as_percent_of_their_mean_size": 9.5}, "r²SCAN-D4 against ωB97M-V": {"on_each_member's_sign": {"agree": 7, "disagree": 0}, "on_each_pair's_order": {"agree": 20, "disagree": 0, "too_close_to_tell": 1}, "mean_difference": 0.4, "mean_absolute_difference_as_percent_of_the_mean_size": 4.5, "mean_absolute_difference_in_changes_between_members_as_percent_of_their_mean_size": 14.5}, "LC-ωPBE-D3(BJ) against ωB97M-V": {"on_each_member's_sign": {"agree": 7, "disagree": 0}, "on_each_pair's_order": {"agree": 19, "disagree": 0, "too_close_to_tell": 2}, "mean_difference": 2.76, "mean_absolute_difference_as_percent_of_the_mean_size": 25.4, "mean_absolute_difference_in_changes_between_members_as_percent_of_their_mean_size": 9.5}, "CCSD(T) against ωB97M-V": {"on_each_member's_sign": {"agree": 7, "disagree": 0}, "on_each_pair's_order": {"agree": 19, "disagree": 0, "too_close_to_tell": 2}, "mean_difference": 3.14, "mean_absolute_difference_as_percent_of_the_mean_size": 28.9, "mean_absolute_difference_in_changes_between_members_as_percent_of_their_mean_size": 12.2}}}, {"quantity": "the product's shortest bond from the centre to that ligand, in Å", "methods_and_checks": ["B3LYP-D4 in C-PCM water, with no outer waters. Each species' form was chosen by ωB97M-V, allowing for outer waters, and so needn't be its lowest without them, or in another method."], "members": [{"member": "1,2,4-triazole, as C₂H₃N₃", "note": "In [Hg(C₂H₃N₃)₂(H₂O)₃]²⁺.", "B3LYP-D4": 2.091}, {"member": "ammonia, as NH₃", "note": "In [Hg(NH₃)₂(H₂O)₃]²⁺.", "B3LYP-D4": 2.117}, {"member": "ethanolamine, as C₂H₇NO", "note": "In [Hg(C₂H₇NO)₂]²⁺.", "B3LYP-D4": 2.117}, {"member": "ethylenediamine, as C₂H₈N₂", "note": "In [Hg(C₂H₈N₂)₂]²⁺.", "B3LYP-D4": 2.307}, {"member": "hydroxylamine, as NH₂OH", "note": "In [Hg(NH₂OH)₂(H₂O)₃]²⁺.", "B3LYP-D4": 2.152}, {"member": "imidazole, as C₃H₄N₂", "note": "In [Hg(C₃H₄N₂)₂(H₂O)₂]²⁺.", "B3LYP-D4": 2.055}, {"member": "pyrazole, as C₃H₄N₂", "note": "In [Hg(C₃H₄N₂)₂(H₂O)₂]²⁺.", "B3LYP-D4": 2.058}]}]}